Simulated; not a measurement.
{"formula": "Nb2Mo4Si5", "space_group": "Ibam", "property": "electric field gradients and quadrupole couplings", "method": {"name": "r²SCAN", "program": "dft", "known_error": "In our tests on 74 crystals, 83 quadrupole couplings of various elements lay typically 10% from the measured ones, and within 25% four times in five, though small ones can be far off."}, "notes": ["The gradients are for atoms at rest. Vzz is the tensor's principal value of largest size. A coupling is the size of eQVzz/h, for the isotope's tabulated quadrupole moment Q (Stone, IAEA, INDC(NDS)-0833, 2021). A site's number counts its element's sites in the structure's order."], "caution": "Some of these results are doubtful; see the notes after them.", "values": {"sites": {"Nb": {"Vzz_1e21_V_per_m2": 2.04, "asymmetry": 0.33, "Vzz_axis": "at 76° to its shortest bond (to Si)", "isotope": "93Nb", "quadrupole_coupling_size_MHz": 15.8, "highest_NQR_line_MHz": 2.61}, "Mo1": {"Vzz_1e21_V_per_m2": 5.8, "asymmetry": 0.95, "isotope": "95Mo", "quadrupole_coupling_size_MHz": 3.09, "highest_NQR_line_MHz": 0.823}, "Mo2": {"Vzz_1e21_V_per_m2": -10.8, "asymmetry": 0.58, "isotope": "95Mo", "quadrupole_coupling_size_MHz": 5.74, "highest_NQR_line_MHz": 1.63}, "Si1": {"Vzz_1e21_V_per_m2": -3.72, "asymmetry": 0.87}, "Si2": {"Vzz_1e21_V_per_m2": -4.9, "asymmetry": 0.95}, "Si3": {"Vzz_1e21_V_per_m2": -3.7, "asymmetry": 0.98}}}, "structure": {"cell": {"a": 7.761, "b": 16.301, "c": 5.072}, "sites": [["Nb", "8j", 0.1199, 0.1416, 0], ["Mo", "8g", 0, 0.3076, 0.25], ["Mo", "8j", 0.2469, 0.4388, 0], ["Si", "4a", 0, 0, 0.25], ["Si", "8j", 0.0794, 0.5635, 0], ["Si", "8j", 0.2055, 0.7882, 0]], "relaxed_in": "r²SCAN", "starting_structure": "a guess, made by putting other elements into another crystal's structure, and relaxing or resizing it with learned potentials"}, "ground_state": {"method": "r²SCAN", "program": "dft", "energy_above_hull_meV_per_atom": 23, "magnetic_order": "none"}, "notes_on_the_results": {"notes": ["By Löwdin's projections, Nb's d orbitals hold 4.36 electrons, and dxy + dx²−y² − (dxz + dyz)/2 − dz² is +0.01, with z along the axis of Vzz. These counts move charge from anions to cations, so they compare only between sites with like neighbours, and to about 0.03 electron. A positive imbalance makes Vzz more positive, but uneven p orbitals, which aren't counted, often outweigh it.", "At Mo1, Mo2, Si1, Si2 and Si3, a coarser mesh of k-points may change the gradient by up to a quarter, or by 0.04 × 10²¹ V/m² where it is small.", "Where the asymmetry is near 1, Vzz's sign and axis say little."]}, "run_times": {"this_property": ["r²SCAN single point with electric field gradients, 2 runs (22 atoms): 13 s (320 k-points) and 21 s (648 k-points) on 16 vCPUs (AMD EPYC).", "r²SCAN single point (22 atoms, 320 k-points): 22 s on 16 vCPUs (AMD EPYC).", "Together these used 15 vCPU-minutes."]}}